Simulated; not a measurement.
{"formula": "Ge8Se7S", "space_group": "P-1", "property": "point defect", "of": {"defect": "interstitial H"}, "method": {"name": "HSE06 supercell at one k-point, with the atoms relaxed from where r²SCAN+rVV10 left them after a search in PBEsol, and corrected for its size, with r²SCAN+rVV10's changes of energy in a larger supercell of 192 atoms", "program": "VASP 6.6.1, with our DFT code for the band gap and the permittivities, and pydefect 0.10.1 for the correction", "known_error": "Hydrogen's levels were 0.09 eV from measured ones on average in eight semiconductors; those tests had no larger supercell and no relaxation in the hybrid."}, "notes": ["Charges from +1 to −1 were calculated, in a supercell of 96 atoms whose images lie 12.4 Å apart. There, at one mean-value k-point, away from Γ, VASP relaxed 56 defect structures with PBEsol, and then, with r²SCAN+rVV10, the best at each charge that the defect held. A relaxation stops, often at its first step in the second functional, once it is predicted to gain under 4 meV more in the first or 8 meV in the second, and that gain is counted. One that runs out of steps may have up to 50 meV left. The size correction (after Kumagai and Oba) uses a static permittivity of 17 to 22 by axis.", "Only its likeliest places were calculated, so a lower one may have been missed. Only the nearest neighbours are listed, so longer bonds may be left out."], "caution": "The crystal's structure or ground state is in some doubt; see the notes after the results.", "values": {"host_band_gap_eV": 1.43, "stable_charges": [1, -1], "transition_levels": [{"charges": "+1/-1", "above_valence_band_eV": 0.84, "below_conduction_band_eV": 0.59}]}, "structure": {"cell": {"a": 8.805, "b": 8.805, "c": 11.539, "alpha": 73.81, "beta": 73.65, "gamma": 62.17}, "sites": [["Ge", "2i", 0.088, 0.2162, 0.1227], ["Ge", "2i", 0.0898, 0.4721, 0.6256], ["Ge", "2i", 0.1533, 0.0244, 0.8768], ["Ge", "2i", 0.1587, 0.7781, 0.3762], ["Ge", "2i", 0.3332, 0.7267, 0.6297], ["Ge", "2i", 0.3495, 0.4641, 0.1214], ["Ge", "2i", 0.4004, 0.2845, 0.8785], ["Ge", "2i", 0.409, 0.0274, 0.3754], ["Se", "2i", 0.0305, 0.5211, 0.1459], ["Se", "2i", 0.1023, 0.0964, 0.3512], ["Se", "2i", 0.1471, 0.1537, 0.6481], ["Se", "2i", 0.2808, 0.7701, 0.1469], ["Se", "2i", 0.358, 0.3437, 0.3496], ["Se", "2i", 0.3936, 0.4076, 0.6505], ["Se", "2i", 0.4698, 0.9778, 0.8529], ["S", "2i", 0.2156, 0.7361, 0.8467]], "relaxed_in": "r²SCAN+rVV10", "starting_structure": "an ordered model of a disordered alloy, made by putting other elements into a structure from the Materials Project or the Crystallography Open Database and relaxing it with the learned potential PET-OMat"}, "ground_state": {"method": "r²SCAN+rVV10", "program": "our DFT code", "energy_above_hull_meV_per_atom": 30, "magnetic_order": "none"}, "notes_on_the_results": {"notes": ["VASP then relaxed the perfect cell and two of the defect's structures in HSE06, on the same lattice but without dispersion forces. The perfect cell's atoms moved by up to 0.02 Å, which gained 0.04 eV, and the defect's structures were given the same moves beforehand. The valence-band top is the perfect cell's highest level, moved by r²SCAN's step from its k-point to the true top. The gap of 1.43 eV is HSE06's by our DFT code on r²SCAN's structure, plus the 0.02 eV by which relaxing widened it at the cell's k-point.", "With r²SCAN+rVV10, VASP also relaxed the states that are stable or nearly so in a larger supercell, of 192 atoms whose images lie 16.4 Å apart, and corrected them likewise. That changed their energies by −0.02 eV at +1 and −0.02 eV at −1. HSE06 wasn't run in that cell, and its energies at those charges are given the same changes.", "As the Fermi level rises through the gap, the defect's charge goes from +1 to −1. (+1/−1) lies 0.84 eV above the valence-band top and 0.59 eV below the conduction-band bottom. It takes more than one electron at once (negative U), and there the charge 0 lies 0.58 eV higher by a hydrogen-like estimate.", "Counting from the valence-band top, the study from r²SCAN+rVV10's energies, in HSE06's gap of 1.41 eV on r²SCAN's structure, has (+1/−1) at 0.74 eV.", "At a charge of +1, it has 1 S at 1.36 Å, and one Ge atom has moved 0.9 Å away from it. At a charge of −1, it has 2 Ge at 1.76 Å.", "The defect's own relaxation in HSE06 gained 0.02 eV at +1 and 0.02 eV at −1.", "From H₂ gas at 1000 K and 1 bar, whatever else that would form, H⁺ costs 0.76 eV with the Fermi level at the valence-band top.", "The remaining notes are on the crystal's structure and ground state.", "At its size, the gap in r²SCAN+rVV10 is typically 20 to 40% too narrow, by our tests, and can be under half the real one."]}, "run_times": {"this_property": ["Our DFT code, r²SCAN single point, 2 runs (32 atoms): 56 s (18 k-points) and 95 s (60 k-points) on 4 vCPUs (Intel Xeon).", "Our DFT code, r²SCAN single point with band energies (32 atoms, 18 k-points, bands at 68 k-points): 4 s on one H100 GPU.", "Our DFT code, r²SCAN single point with band energies, 2 runs (32 atoms): 54 s (32 k-points, bands at 4 k-points) and 77 s (18 k-points, bands at 52 k-points) on 4 vCPUs (Intel Xeon 6975P-C).", "Our DFT code, HSE06 single point with band energies (32 atoms, 12 k-points, bands at 9 k-points): 14 min on 32 vCPUs (Intel Xeon).", "Our DFT code, r²SCAN DFPT Γ-point phonons, permittivity and Born charges with their ground state (32 atoms, 48 k-points, 100-point k-mesh for the density and further k-points of its own for the field's response): 9.6 min on 32 vCPUs (AMD EPYC).", "pydefect, finite-size charge corrections, 60 runs: 2 to 4 s each on 4 vCPUs, summing to 2.6 min.", "Its runs, timed or not, include those on the perfect crystal, and the semilocal search for the defect's structures."]}}